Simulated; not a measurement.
{"formula": "Lu2TiO5", "space_group": "Cmcm", "property": "orbital make-up of the electronic states", "method": {"name": "r²SCAN, with Löwdin's projections of the states", "program": "our DFT code", "known_error": "In our tests on 61 crystals, our DFT code and VASP agreed within 0.05 eV on a centre and 1 point on a share nine times in ten, but another choice of orbitals often changes a share by 10 to 60% of itself, and typically moves a centre by 0.1 eV, or by 0.3 for an early metal's d and 0.7 for a metal's p."}, "notes": ["Our DFT code projects the states on free atoms' orbitals, made orthogonal by Löwdin's method, and our own script averages over energy, so counts and shares are approximate.", "A shell's centre is the mean energy of the middle 80% of its filled states, over all its element's atoms, and its marks are the means around their 10% and 90% points. Its count includes its share of the bonds, so a formally empty shell has one too.", "What a shell has below the lowest energy that is counted, as in the 2s bands of N, O and F, is left out, so its count can be short.", "Energies are from the valence-band top, and states are counted down to −12 eV. A shell may have gaps between its marks, so its centre is a mean and needn't be a level. Weight in a distant band can pull a mark far out, and the centre too.", "The shares of the highest filled and the lowest empty state are means over any states that are degenerate with them. Those within 0.3 eV can differ, since a flatter band nearby can outweigh that state.", "The rest of the states lies in shells that aren't named, such as most elements' outer s, or in no orbital, as between the atoms. Most metals' empty p shells aren't projected on, so their neighbours' counts and shares take in part of that weight.", "The d shell of Lu is wide enough to take in part of the neighbours' states, so its weight in the filled states can be too high.", "r²SCAN puts Lu's filled 4f levels too high, so their centre is too shallow, and their share of the highest filled states can be too high.", "These states are calculated without spin–orbit coupling, which would split Lu 4f.", "The remaining notes are on the crystal's structure and ground state.", "In a wide-gap oxide of Ti, V, Nb, Ta, Mo or W, the gap in r²SCAN is typically 0 to 15% below the measured edge of absorption, by our tests."], "caution": "The crystal's structure or ground state is in some doubt; see the notes after the results.", "values": {"filled_shells": {"Lu 5d": {"electrons_per_atom": 1.2, "centre_eV": -2.83, "lower_mark_eV": -4.1, "upper_mark_eV": -1.1}, "Lu 4f": {"electrons_per_atom": 14.0, "centre_eV": -1.59, "lower_mark_eV": -2.1, "upper_mark_eV": -1.0}, "Ti 3d": {"electrons_per_atom": 1.9, "centre_eV": -3.14, "lower_mark_eV": -4.0, "upper_mark_eV": -1.5}, "O 2p": {"electrons_per_atom": 4.9, "centre_eV": -2.29, "lower_mark_eV": -3.9, "upper_mark_eV": -0.6}}, "shares_within_0.3_eV_of_the_valence_band_top_percent": {"O 2p": 75, "Lu 4f": 21, "Lu 5d": 1, "the rest": 2}, "shares_within_0.3_eV_of_the_conduction_band_bottom_percent": {"Ti 3d": 82, "O 2p": 10, "Lu 5d": 4, "the rest": 3}, "shares_of_the_highest_filled_state_percent": {"O 2p": 80, "Lu 4f": 18, "the rest": 2}, "shares_of_the_lowest_empty_state_percent": {"Ti 3d": 86, "O 2p": 10, "Lu 5d": 4}}, "structure": {"cell": {"a": 4.001, "b": 10.754, "c": 10.31}, "sites": [["Lu", "8f", 0, 0.1428, 0.0691], ["Ti", "4c", 0, 0.8278, 0.25], ["O", "4c", 0, 0.2734, 0.25], ["O", "8f", 0, 0.0501, 0.6226], ["O", "8f", 0, 0.292, 0.5904]], "relaxed_in": "r²SCAN", "starting_structure": "a calculated one from the Materials Project"}, "ground_state": {"method": "r²SCAN", "program": "our DFT code", "energy_above_hull_meV_per_atom": 64, "magnetic_order": "none"}, "notes_on_the_results": {"notes": ["The remaining notes are on the crystal's structure and ground state.", "The crystal lies 64 meV per atom above another structure of this formula, one from the Materials Project in space group Pnma."]}, "run_times": {"this_property": ["Our DFT code, r²SCAN single point with density of states (16 atoms, 147 k-points, 1,350-point k-mesh for the density of states): 36 s on 16 vCPUs (AMD EPYC)."]}}